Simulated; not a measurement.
{"formula": "CrMnPt6", "space_group": "P4/mmm", "property": "Bader charges", "method": {"name": "r²SCAN, with Bader's analysis of the density", "program": "our DFT code", "known_error": "In our tests on over 100 crystals, our DFT code's and VASP's mean charges of an element differed by 0.01 e in the median, and by about 0.3 e at most, in perchlorates, where our DFT code's match a calculation with all the electrons."}, "notes": ["A Bader charge is not an oxidation state: in a salt it's usually smaller, and in an alloy it also counts how the atoms share the space.", "Our own script averages the atoms' charges, and gives any maximum of the density on a bond between two like atoms of a non-metal or metalloid to those atoms.", "Electrons between the atoms, as in an electride, count as an atom's unless the density has a maximum there.", "The values leave out spin–orbit coupling.", "The remaining notes are on the crystal's structure and ground state.", "r²SCAN puts the magnetic metals Cr, Fe and Co too low in energy beside many of their compounds, so one that has been made can seem unstable, most of all where that element is among its competing phases.", "r²SCAN can give a metal moments that are too large, or that the real one lacks, and can choose the wrong order."], "caution": "The crystal's structure or ground state is in some doubt; see the notes after the results.", "values": {"mean_charges_e": {"Cr": 1.19, "Mn": 1.12, "Pt": -0.39}, "mean_basin_volumes_Å3": {"Cr": 9.4, "Mn": 9.6, "Pt": 16.7}}, "structure": {"cell": {"a": 3.903, "c": 7.826}, "sites": [["Cr", "1a", 0, 0, 0], ["Mn", "1b", 0, 0, 0.5], ["Pt", "1c", 0.5, 0.5, 0], ["Pt", "1d", 0.5, 0.5, 0.5], ["Pt", "4i", 0, 0.5, 0.2483]], "relaxed_in": "r²SCAN", "starting_structure": "a calculated one from the Materials Project"}, "ground_state": {"method": "r²SCAN", "program": "our DFT code", "energy_above_hull_meV_per_atom": 4, "magnetic_order": "antiferromagnetic", "kind_of_order_is_decided_in_this_method": false}, "notes_on_the_results": {"notes": ["The remaining notes are on the crystal's structure and ground state.", "The magnetic order is undecided, since the lowest states are too close to rank with confidence.", "In its magnetic order, a distortion shifts atoms by up to 0.02 Å, which is averaged out in the structure that is given."]}, "run_times": {"this_property": ["Our DFT code, r²SCAN single point with Bader charges (16 atoms, 392 k-points, spin-polarised): 59 s on 16 vCPUs (AMD EPYC)."]}}